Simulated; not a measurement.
{"formula": "Na6InF12", "space_group": "R-3", "property": "magnetic ordering temperature, exchange couplings and magnons", "method": {"name": "r²SCAN linear response, with a classical Monte Carlo", "program": "The DFT code and UppASD 6.0.2", "known_error": "Our tests had too few crystals with such spins to give its error."}, "notes": ["The spins are turned slightly, with all the electrons free to relax, and the energy is mapped on E = −Σ J e·e over pairs of unit vectors, so a positive J favours parallel spins.", "The response is on a k-mesh of 100 points, with 202 empty bands and a smearing of 0.05 eV.", "The Curie–Weiss temperature is much rougher than an ordering temperature, and can have the wrong sign where couplings compete.", "With the same couplings, quantum spins S would have mean-field and Curie–Weiss temperatures (S + 1)/S times as large as these classical ones.", "An element's sites are numbered as they come in the structure.", "The remaining notes are on the crystal's structure and ground state.", "Where the moments lie on non-metals, the gap in r²SCAN can be far narrower than a hybrid functional's.", "r²SCAN can choose the wrong magnetic order, or give one to a crystal that really has none."], "caution": "Some of these results are doubtful; see the notes after them.", "structure": {"cell": {"a": 9.989, "c": 9.146}, "sites": [["Na", "18f", 0.0572, 0.4725, 0.3221], ["In", "3a", 0, 0, 0], ["F", "18f", 0.0411, 0.1972, 0.8871], ["F", "18f", 0.081, 0.2477, 0.3891]], "relaxed_in": "r²SCAN", "starting_structure": "a calculated one from the Alexandria database"}, "values": {"curie_temperature_K": null}, "ground_state": {"method": "r²SCAN", "program": "dft", "energy_above_hull_meV_per_atom": 31, "magnetic_order": "ferromagnetic"}, "notes_on_the_results": {"notes": ["None of the figures below is given as a value, since its spins lie on molecules or small clusters, whose atoms turn together, and the model takes each atom for a spin of its own.", "In this calculation it is an insulator. Its spins are F2 0.50 μB, with what they induce around them.", "The chief couplings in meV, each with the first atom's number of such neighbours: F2–F2 +348.6 (1 at 1.99 Å), +5.0 (2 at 2.98 Å), +0.13 (2 at 3.78 Å), −3.6 (2 at 3.94 Å).", "All of one atom's couplings add up to: F2 +351 meV. The model fades them out between 7 and 14 Å, and each sum is of the faded ones, though the chief couplings are given whole.", "In the model this order is stable against every small turn, so no spiral, canting or other order lies lower.", "In a classical Monte Carlo (UppASD) it is disordered even at a twenty-fifth of the 1360 K of mean field, so no ordering temperature or magnons are given. Its couplings of over a twentieth of the strongest join the spins only into small groups. The Curie–Weiss temperature is +1360 K for these classical spins."]}, "run_times": {"this_property": ["r²SCAN single point with exchange couplings (19 atoms, 100 k-points, spin-polarised): 8.1 min on 16 vCPUs (Intel Xeon).", "UppASD, classical Heisenberg Monte Carlo temperature scan with the model's ground state and spin waves (6 spins and 801 couplings per cell, supercells of some thousands of spins): 6 s on 16 vCPUs (AMD EPYC).", "Together these used 2.2 vCPU-hours."]}}